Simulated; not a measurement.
{"formula": "RbNi4(PO4)3", "space_group": "Pnnm", "property": "effective masses", "method": {"name": "r²SCAN+U without spin–orbit coupling or phonons, as the bare bands' conductivity masses, averaged over each edge's carriers at 300 K", "program": "The DFT code and BoltzTraP2 26.3.1"}, "notes": ["A carrier's mass is the harmonic mean over directions.", "The distance to the next band is the least at one k-point, among the states within 0.1 eV of the edge.", "A density-of-states mass is that of one band with both spins which would hold as many carriers.", "The moments are held in their order, which a real crystal may have lost at 300 K. Another order, even of nearly the same energy, can halve or double a heavy mass.", "Values are capped at 50 mₑ. A heavier mass is only rough, and the interpolation's noise can make it far too light.", "These masses can depend strongly on the U, and with the same U two codes differed by a quarter in one of our tests. Real carriers in such a crystal may hop as small polarons, which are left out.", "The remaining notes are on the crystal's structure and ground state.", "In our tests on oxides of divalent Mn or Ni, the gap in r²SCAN with a U was mostly too narrow, by up to 1.8 eV.", "r²SCAN+U can choose the wrong magnetic order, or give one to a crystal that really has none."], "caution": "Some of these results are doubtful; see the notes after them.", "structure": {"cell": {"a": 9.491, "b": 16.373, "c": 6.178}, "sites": [["Rb", "4g", 0.1954, 0.0324, 0], ["Ni", "4g", 0.0322, 0.5923, 0], ["Ni", "4g", 0.4876, 0.6431, 0], ["Ni", "8h", 0.2463, 0.7954, 0.2499], ["P", "4g", 0.0484, 0.2221, 0], ["P", "4g", 0.2962, 0.4625, 0], ["P", "4g", 0.4634, 0.1631, 0], ["O", "4g", 0.1114, 0.3115, 0], ["O", "4g", 0.1132, 0.7731, 0], ["O", "4g", 0.1363, 0.4797, 0], ["O", "4g", 0.3676, 0.5445, 0], ["O", "4g", 0.3744, 0.8251, 0], ["O", "4g", 0.3902, 0.2518, 0], ["O", "8h", 0.0838, 0.6184, 0.2987], ["O", "8h", 0.1081, 0.1849, 0.2087], ["O", "8h", 0.157, 0.9082, 0.304]], "relaxed_in": "r²SCAN+U (U = 2.4 eV on Ni)", "starting_structure": "a calculated one from the Materials Project"}, "values": {"electron_mass_mₑ": 23, "electron_masses_by_direction_mₑ": {"along c": 12, "along a": 25, "along b": "over 50"}, "electron_density_of_states_mass_mₑ": 9.2, "effective_density_of_conduction_states_at_300_K_per_cm3": 7e+20, "conduction_bottom_at": "Γ", "distance_to_the_next_conduction_band_of_its_spin_eV": 0.0, "distance_to_the_conduction_bottom_of_the_other_spin_eV": 0.21, "hole_mass_mₑ": 2.6, "hole_masses_by_direction_mₑ": {"along c": 0.91, "along b": 38, "along a": "over 50"}, "hole_density_of_states_mass_mₑ": 3.3, "effective_density_of_valence_states_at_300_K_per_cm3": 1.5e+20, "valence_top_at": "Γ", "distance_to_the_next_valence_band_of_its_spin_eV": 0.0, "distance_to_the_valence_top_of_the_other_spin_eV": 0.36}, "ground_state": {"method": "r²SCAN+U", "program": "dft", "energy_above_hull_meV_per_atom": 4, "magnetic_order": "ferrimagnetic"}, "notes_on_the_results": {"notes": ["Electrons, whose edge lies at Γ: 12.3 mₑ along c, 24.8 along a and 130 along b, with a harmonic mean of 23.2. Their density-of-states mass, that of one band with both spins which would hold as many carriers as all their valleys do, is 9.18 mₑ. At the edge's own wavevector, the next band of its spin lies 0.01 eV higher. Among the states within 0.1 eV of the edge, that vertical distance falls to zero. The other spin's edge lies about 0.21 eV higher.", "Holes, whose edge lies at Γ: 0.91 mₑ along c, 38.5 along b and 83 along a, with a harmonic mean of 2.64. Their density-of-states mass, that of one band with both spins which would hold as many carriers as all their valleys do, is 3.28 mₑ. At the edge's own wavevector, the next band of its spin lies 0.03 eV lower. Among the states within 0.1 eV of the edge, that vertical distance falls to zero. The other spin's edge lies about 0.36 eV lower."], "on_the_method": {"known_error": "We have no test on magnets or on bands as narrow as its electrons', whose masses depend strongly on the functional and the U, and whose real carriers often hop as small polarons."}}, "run_times": {"this_property": ["r²SCAN+U single point with band energies, 10 runs (80 atoms, 40 k-points, spin-polarised): from 2.6 min (bands at 18 k-points) to 16 min (bands at 104 k-points) on 16 vCPUs (Intel Xeon), summing to 76 min.", "BoltzTraP2, band interpolation and Boltzmann transport (80 atoms, 41 bands, 254 irreducible k-points): 7 s on 4 vCPUs (Intel Xeon).", "Together these used 20 vCPU-hours."]}}